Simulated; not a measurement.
{"formula": "Ra2NiF6", "space_group": "I4/mmm", "property": "relaxed structure and formation energy", "method": {"name": "r²SCAN+U (U = 2.4 eV on Ni)", "program": "dft", "known_error": "On oxides and halides with a U in our tests, it missed measured formation enthalpies by 0.03 eV per atom and volumes by 1% on average."}, "notes": ["DFT took every step of the relaxation. No distortion of lower symmetry was looked for, except any that an order of spins or orbitals brings, so the crystal may be unstable against one.", "The values with spin–orbit coupling rest on a further run, with no atom moved and the spins started along c. All the others leave it out.", "The hull is built from a list of measured and predicted phases of these elements, in the same method. Most of those were relaxed by a learned potential and then loosely by DFT, which in a few left the potential's cell as it was.", "The energies of the metals with a U, and of O₂, F₂ and Cl₂, each have a shift that is fitted to measured formation enthalpies.", "In our tests on fluorides of Cr and Co, the method favoured the metal's higher valence by about 0.2 eV per metal atom, which bears on the energy above the hull.", "A label such as F1 counts that element's sites, in the structure's order.", "The formation energy is relative to bcc Ra, Ni's fitted energy and F₂'s fitted energy.", "Rough estimates, from structures that learned potentials relaxed, put some other structures of this formula higher, and DFT didn't calculate them.", "Nearly all the compounds of Ra from which the hull is built are copies of like elements' compounds, so a missing competing phase is likelier than usual.", "Radium has no stable isotope, so this crystal is radioactive.", "Its gap is called direct or indirect in the zone of the magnetic cell, which is twice as large as the crystal's primitive cell and folds its bands.", "In our tests on five chlorides and bromides, the gap in r²SCAN with a U was up to 1.5 eV too narrow. We have tested no fluoride, whose gap may be several eV too narrow.", "r²SCAN+U can choose the wrong magnetic order, or give one to a crystal that really has none."], "values": {"formation_energy_eV_per_atom": -3.525, "energy_above_hull_meV_per_atom": 0, "band_gap_eV": 4.95, "gap_is_direct": false, "least_direct_gap_eV": 5.03, "density_g_per_cm3": 7.29, "volume_Å3_per_atom": 15.8, "magnetic_order": "antiferromagnetic", "kind_of_order_is_decided_in_this_method": true, "net_moment_μB_per_formula_unit": 0.0, "formation_energy_with_spin_orbit_eV_per_atom": -3.522, "band_gap_with_spin_orbit_eV": 4.93, "dimensions_of_bonding": 3, "is_polar": false, "nearest_neighbours_Å": {"Ni–F": 1.94, "Ra–F": 2.68}, "neighbours": {"Ra": "12 F (4 at 2.68, 4 at 2.97 and 4 at 3.21 Å) [RaF₁₂ cuboctahedron]", "Ni": "6 F (2 at 1.94 and 4 at 2.07 Å) [NiF₆ octahedron]", "F1": "2 Ni at 2.07 Å (180° apart) and 4 Ra at 3.21 Å", "F2": "4 Ra at 2.68 Å", "F3": "1 Ni at 1.94 Å and 4 Ra at 2.97 Å"}, "shortest_distances_of_other_pairs_Å": {"Ra–Ni": 3.82}, "lowest_mixture_of_other_formulas": [{"formula": "Ra2Ni3F10", "space_group": "C2/m", "share_of_atoms": 0.556, "formation_energy_eV_per_atom": -3.057, "structure_is_by_analogy": true}, {"formula": "RaF2", "space_group": "Fm-3m", "share_of_atoms": 0.444, "formation_energy_eV_per_atom": -4.086}], "energy_above_that_mixture_meV_per_atom": -11}, "structure": {"cell": {"a": 4.145, "c": 16.558}, "sites": [["Ra", "4e", 0, 0, 0.3523], ["Ni", "2a", 0, 0, 0], ["F", "4c", 0, 0.5, 0], ["F", "4d", 0, 0.5, 0.25], ["F", "4e", 0, 0, 0.117]], "relaxed_in": "r²SCAN+U (U = 2.4 eV on Ni)", "before_relaxation": {"source": "a guess, made by putting other elements into another crystal's structure, with its cell estimated from like compounds, by learned potentials and a fit to DFT's volumes", "space_group": "I4/mmm", "cell": {"a": 4.21, "c": 15.663}, "sites": [["Ra", "4e", 0, 0, 0.35], ["Ni", "2a", 0, 0, 0], ["F", "4c", 0, 0.5, 0], ["F", "4d", 0, 0.5, 0.25], ["F", "4e", 0, 0, 0.1196]]}}, "notes_on_the_results": {"notes": ["Through its 12 F, Ra shares faces with 5 Ra and 4 Ni, edges with 4 Ra, and corners with 8 Ra. Through its 6 F, Ni shares faces with 8 Ra, and corners with 4 Ni (Ni–F–Ni 180°).", "The relaxed crystal is itself among the listed phases, one built by analogy with a form of Ba₂NiF₆.", "Occupations of the d shells' natural orbitals, out of 1 for each spin, with U = 2.4 eV on Ni: Ni, majority 1.00 × 4, 0.99 and minority 1.00 × 3, 0.12, 0.09."]}, "run_times": {"relaxation_and_ground_state": ["r²SCAN+U single point, 9 runs: from 8 s (9 atoms, 75 k-points, light settings) to 36 s (18 atoms, 32 k-points, spin-polarised, light settings) on 4 vCPUs (Intel Xeon), summing to 3.2 min.", "r²SCAN+U single point (18 atoms, 160 k-points, spin-polarised): 17 s on 16 vCPUs (AMD EPYC).", "r²SCAN+U relaxation (9 atoms, 64 k-points, spin-polarised, 10 steps): 1.9 min on 4 vCPUs (Intel Xeon).", "r²SCAN+U single point with band energies, 2 runs (18 atoms, 160 k-points, spin-polarised): 22 s (bands at 65 k-points) and 47 s (bands at 43 k-points) on 16 vCPUs.", "r²SCAN+U single point with band energies (18 atoms, 24 k-points, bands at 13 k-points, spin-polarised): 49 s on 4 vCPUs (Intel Xeon).", "r²SCAN+U+SOC single point with band energies (18 atoms, 24 k-points, bands at 13 k-points): 1.7 min on 16 vCPUs (Intel Xeon).", "Together these used 74 vCPU-minutes."]}}